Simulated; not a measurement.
{"formula": "Y2Co2Zn", "space_group": "C2/c", "property": "orbital make-up of the electronic states", "method": {"name": "r²SCAN, with Löwdin's projections of the states", "program": "our DFT code", "known_error": "In our tests on 61 crystals, our DFT code and VASP agreed within 0.05 eV on a centre and 1 point on a share nine times in ten, but another choice of orbitals often changes a share by 10 to 60% of itself, and typically moves a centre by 0.1 eV, or by 0.3 for an early metal's d and 0.7 for a metal's p."}, "notes": ["Our DFT code projects the states on free atoms' orbitals, made orthogonal by Löwdin's method, and our own script averages over energy, so counts and shares are approximate.", "A shell's centre is the mean energy of the middle 80% of its filled states, over all its element's atoms, and its marks are the means around their 10% and 90% points. Its count includes its share of the bonds, so a formally empty shell has one too.", "In our tests against measurement (in arXiv:1505.05245 and arXiv:2007.11150), r²SCAN put the d states of Zn and Cd 1.6 to 3.2 eV too high.", "Energies are from the Fermi level, and states are counted down to −12 eV, or −17 for Y 4d and Zn 3d. A shell may have gaps between its marks, so its centre is a mean and needn't be a level. Weight in a distant band can pull a mark far out, and the centre too.", "Densities of states are of both spins, and are converged to about 5%, except beside narrow peaks and in dips. Those at the Fermi level are averaged over about 0.1 eV, so beside a steep edge they take in its tail.", "The rest of the states lies in shells that aren't named, such as most elements' outer s, or in no orbital, as between the atoms. Most metals' empty p shells aren't projected on, so their neighbours' counts and shares take in part of that weight.", "The d shell of Y is wide enough to take in part of the neighbours' states, so its weight in the filled states and at the Fermi level can be too high.", "The remaining notes are on the crystal's structure and ground state.", "r²SCAN puts the magnetic metals Cr, Fe and Co too low in energy beside many of their compounds, so one that has been made can seem unstable, most of all where that element is among its competing phases.", "r²SCAN can give a metal moments that are too large, or that the real one lacks, and can choose the wrong order."], "values": {"filled_shells": {"Y 4d": {"electrons_per_atom": 2.3, "centre_eV": -1.91, "lower_mark_eV": -4.3, "upper_mark_eV": -0.4}, "Co 3d": {"electrons_per_atom": 8.0, "centre_eV": -1.72, "lower_mark_eV": -2.9, "upper_mark_eV": -0.6}, "Zn 3d": {"electrons_per_atom": 9.9, "centre_eV": -7.1, "lower_mark_eV": -7.2, "upper_mark_eV": -7.0}}, "states_at_the_fermi_level_per_eV_per_atom": 0.48, "mean_states_per_eV_per_atom_in_ranges_from_the_fermi_level": {"−1.5 to 0 eV": 1.22, "−0.3 to 0 eV": 0.86, "0 to 0.3 eV": 0.6, "0 to 1.5 eV": 0.81}, "shares_at_the_fermi_level_percent": {"Co 3d": 40, "Y 4d": 37, "the rest": 23}, "states_at_the_fermi_level_per_eV_per_atom_of_its_element": {"Y 4d": 0.44, "Co 3d": 0.48, "Zn 3d": 0.006}}, "structure": {"cell": {"a": 9.495, "b": 5.38, "c": 7.509, "beta": 103.94}, "sites": [["Y", "8f", 0.1461, 0.1476, 0.1453], ["Co", "8f", 0.1478, 0.3481, 0.5056], ["Zn", "4e", 0, 0.628, 0.25]], "relaxed_in": "r²SCAN", "starting_structure": "a calculated one from the Alexandria database"}, "ground_state": {"method": "r²SCAN", "program": "our DFT code", "energy_above_hull_meV_per_atom": 86, "magnetic_order": "antiferromagnetic"}, "notes_on_the_results": {"notes": ["Within 1.5 eV of the Fermi level the density of states, per eV and atom and averaged over about 0.1 eV, is highest (2.10) at the lower end of that range. Within 1.5 eV of the Fermi level it is lowest (0.48) at the Fermi level.", "The remaining notes are on the crystal's structure and ground state.", "Another structure of this formula, one from Alexandria in space group Immm, lies 31 meV per atom below the crystal."]}, "run_times": {"this_property": ["Our DFT code, r²SCAN single point with density of states (10 atoms, 320 k-points, 1,764-point k-mesh for the density of states, spin-polarised): 3.2 min on 16 vCPUs (AMD EPYC)."]}}